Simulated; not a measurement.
{"formula": "In2Si0.7Ge1.3O7", "space_group": "C2/m", "property": "random alloy", "of": {"alloy": "In2(Si1-xGex)2O7", "x": 0.65}, "method": {"name": "r²SCAN on a special quasirandom cell of 110 atoms, at 0 K and without the entropy of mixing; the gap is HSE06's without spin–orbit coupling, self-consistent on one k-point, plus what a dense mesh adds in the end members, and with degenerate band edges averaged", "program": "The DFT code, and icet 4.0 for the arrangement", "known_error": "In our tests on crystals other than halides to which it gave 4 to 6 eV, HSE06 missed 14 measured band gaps by 0.4 eV on average, nearly always too narrow, and 28 edges of absorption by as much, either way; in 15 alloys, mostly of tetrahedral semiconductors, its bowing was 0.2 eV off on average."}, "notes": ["In our tests two codes' mixing energies differed by up to 1.3 meV per atom, which here would be 0.03 eV in the interaction parameter.", "The distances are means over each shared site's 4 nearest atoms.", "Coordinates of k are in the reciprocal axes of the conventional cell."], "caution": "Some of these results are doubtful; see the notes after them.", "structure": {"cell": {"a": 6.672, "b": 8.757, "c": 4.862, "beta": 102.58}, "sites": [["In", "4g", 0, 0.3073, 0], [{"Si": 0.35, "Ge": 0.65}, "4i", 0.2286, 0, 0.4085], ["O", "2c", 0, 0, 0.5], ["O", "4i", 0.4009, 0, 0.7239], ["O", "8j", 0.2382, 0.1621, 0.2148]], "relaxed_in": "r²SCAN", "starting_structure": "one between the relaxed In2Si2O7 and In2Ge2O7, both begun in the structure of In2Si2O7, which is a measured one from the Crystallography Open Database"}, "values": {"band_gap_eV": 4.12, "band_gap_with_spin_orbit_eV": 4.12, "gap_type": null, "valence_top_at": "near k = (0.29, 0, 0.39)", "conduction_bottom_at": "Γ", "least_direct_gap_eV": 4.15, "bowing_at_this_x_eV": 0.19, "end_members_gaps_in_this_structure_eV": {"In2Si2O7": 4.72, "In2Ge2O7": 3.86}, "mixing_energy_meV_per_atom": 3.2, "interaction_parameter_eV_per_shared_site": 0.077, "formation_energy_eV_per_atom": -2.07, "density_g_per_cm3": 5.46, "volume_Å3_per_atom": 12.6, "volume_above_vegards_law_percent": -0.2, "mean_nearest_neighbour_distances_Å": {"Si–O": 1.63, "Ge–O": 1.75}}, "ground_state": {"method": "r²SCAN", "program": "dft", "energy_above_hull_meV_per_atom": 6}, "notes_on_the_results": {"notes": ["The direct and indirect gaps are too close to tell which is the smaller.", "The structure is the supercell's average, in In2Si2O7's symmetry, and the atoms lie up to 0.33 Å from its sites. A learned potential took the relaxation's first steps, and DFT finished it.", "The formation energy is relative to tetragonal In, diamond Ge, diamond Si and O₂ molecules.", "The In₂Ge₂O₇ on the hull lies 4 meV per atom below a measured form, which is in space group C2/m (COD 8100988)."]}, "run_times": {"this_property": ["r²SCAN single point, 2 runs (11 atoms): 6 s (80 k-points, spin-polarised) and 20 s (288 k-points) on 4 vCPUs (AMD EPYC).", "r²SCAN relaxation (11 atoms, 80 k-points, 5 steps): 11 s on 4 vCPUs (Intel Xeon 6975P-C).", "r²SCAN single point with band energies (11 atoms, 80 k-points, bands at 148 k-points): 3 s on 16 vCPUs (AMD EPYC).", "r²SCAN single point with band energies (11 atoms, 80 k-points, bands at 30 k-points): 8 s on 4 vCPUs (AMD EPYC).", "The learned potential PET-MAD, first guess at the structure, which DFT may not use (11 atoms): 15 s on 4 vCPUs (AMD EPYC).", "r²SCAN single point, 4 runs (11 atoms): from 8 s (80 k-points) to 13 s (288 k-points) on 4 vCPUs (Intel Xeon), summing to 40 s.", "r²SCAN relaxation (11 atoms, 75 k-points, 5 steps): 10 s on 4 vCPUs (Intel Xeon).", "r²SCAN relaxation (110 atoms, 2×2×2 k-mesh, 5 steps): 38 s on 16 vCPUs (AMD EPYC).", "r²SCAN single point with band energies, 4 runs (11 atoms): from 4 s (10 k-points, bands at 6 k-points) to 13 s (75 k-points, bands at 114 k-points) on 4 vCPUs (Intel Xeon), summing to 27 s.", "r²SCAN single point with band energies (110 atoms, 1 k-point, bands at 7 k-points): 58 s on 16 vCPUs (Intel Xeon).", "The learned potential PET-MAD, relaxations of the shaken end members, with the choice of their supercell (110 atoms): 2.0 min on 4 vCPUs (Intel Xeon).", "HSE06 single point with band energies, 4 runs (11 atoms, bands at 6 k-points): from 6 s (48 k-points) to 19 s (75 k-points) on 16 vCPUs, summing to 56 s.", "icet and the learned potential PET-MAD, search for a special quasirandom structure, and its relaxation to start DFT from (110 atoms): 67 s on 4 vCPUs (Intel Xeon).", "r²SCAN+SOC single point with band energies, 2 runs (11 atoms, 10 k-points, bands at 6 k-points): 10 to 11 s each on 4 vCPUs (Intel Xeon).", "HSE06 single point with unfolded bands (110 atoms, 1 k-point, bands at 6 k-points): 34 min on 16 vCPUs (Intel Xeon).", "Together these used 10 vCPU-hours.", "Its runs, timed or not, include those on its pure end members."]}}